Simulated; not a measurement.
{"formula": "Ti3RhIr2Ga3", "space_group": "P-62m", "property": "electric field gradients and quadrupole couplings", "method": {"name": "r²SCAN", "program": "dft", "known_error": "These runs use's own PAW data, which differ from the ground state's."}, "notes": ["The gradients are for atoms at rest. Vzz is the tensor's principal value of largest size. A coupling is the size of eQVzz/h, for the isotope's tabulated quadrupole moment Q (Stone, IAEA, INDC(NDS)-0833, 2021).", "Spin–orbit coupling is left out, which can move the gradients at and beside Ir. In our tests it moved some heavy elements' by next to nothing, and Bi's in Bi₂Se₃ by over half."], "caution": "Some of these results are doubtful; see the notes after them.", "values": {"sites": {"Ti": {"Vzz_1e21_V_per_m2": -2.22, "asymmetry": 0.8, "isotope": "49Ti", "quadrupole_coupling_size_MHz": 13.3, "highest_NQR_line_MHz": 2.65}, "Rh": {"Vzz_1e21_V_per_m2": 11.6, "asymmetry": 0.0}, "Ir": {"Vzz_1e21_V_per_m2": 22.6, "asymmetry": 0.0, "Vzz_axis": "along c", "isotope": "191Ir", "quadrupole_coupling_size_MHz": 446, "highest_NQR_line_MHz": 223}, "Ga": {"Vzz_1e21_V_per_m2": 8.18, "asymmetry": 0.04, "isotope": "69Ga", "quadrupole_coupling_size_MHz": 33.8, "highest_NQR_line_MHz": 16.9}}}, "structure": {"cell": {"a": 7.227, "c": 2.965}, "sites": [["Ti", "3f", 0.3807, 0, 0], ["Rh", "1a", 0, 0, 0], ["Ir", "2d", "1/3", "2/3", 0.5], ["Ga", "3g", 0.7133, 0, 0.5]], "relaxed_in": "r²SCAN", "starting_structure": "a calculated one from the Open Quantum Materials Database"}, "ground_state": {"method": "r²SCAN", "program": "dft", "energy_above_hull_meV_per_atom": 0, "magnetic_order": "none"}, "notes_on_the_results": {"notes": ["By Löwdin's projections in the DFT code, Ir's d orbitals hold 7.97 electrons, and dxy + dx²−y² − (dxz + dyz)/2 − dz² is +0.09, with z along the axis of Vzz. These counts move charge from anions to cations, so they compare only between sites with like neighbours, and to about 0.03 electron. A positive imbalance makes Vzz more positive, but uneven p orbitals, which aren't counted, often outweigh it.", "The gradient at Ir is less sure than the known error says.", "At Ti, Rh and Ga, a coarser mesh of k-points may change the gradient by up to a quarter, or by 0.04 × 10²¹ V/m² where it is small."]}, "run_times": {"this_property": ["r²SCAN single point with electric field gradients (9 atoms, 3,888 k-points): 1.7 min on 4 vCPUs (Intel Xeon).", "r²SCAN single point with electric field gradients on a coarser k-mesh as a check (9 atoms, 1,701 k-points): 82 s on 4 vCPUs (Intel Xeon).", "r²SCAN single point (9 atoms, 833 k-points): 32 s on 4 vCPUs (AMD EPYC).", "Together these used 15 vCPU-minutes."]}}